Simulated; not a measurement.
{"formula": "TiNb4S8", "space_group": "P6_3/mmc", "property": "Bader charges", "method": {"name": "r²SCAN, with Bader's analysis of the density", "program": "our DFT code", "known_error": "In our tests on over 100 crystals, our DFT code's and VASP's mean charges of an element differed by 0.01 e in the median, and by about 0.3 e at most, in perchlorates, where our DFT code's match a calculation with all the electrons."}, "notes": ["Sites are numbered by element in the order of the structure's list, and are given only where an element's atoms differ by 0.05 e or more.", "A Bader charge is not an oxidation state: in a salt it's usually smaller, and in an alloy it also counts how the atoms share the space.", "Our own script averages the atoms' charges, and gives any maximum of the density on a bond between two like atoms of a non-metal or metalloid to those atoms.", "Electrons between the atoms, as in an electride, count as an atom's unless the density has a maximum there.", "The remaining notes are on the crystal's structure and ground state.", "Without a U, r²SCAN can turn an insulating sulfide or selenide with moments into a metal, as r²SCAN did GaV₄S₈ in our tests, though most such metals had no gap in HSE06 either."], "caution": "The crystal's structure or ground state is in some doubt; see the notes after the results.", "values": {"mean_charges_e": {"Ti": 1.76, "Nb": 1.53, "S": -0.99}, "charges_of_unlike_sites_e": {"S1": -0.88, "S2": -1.02}, "mean_basin_volumes_Å3": {"Ti": 9.3, "Nb": 13.2, "S": 22.0}}, "structure": {"cell": {"a": 6.681, "c": 12.318}, "sites": [["Ti", "2a", 0, 0, 0], ["Nb", "2b", 0, 0, 0.25], ["Nb", "6h", 0.4946, 0.9892, 0.25], ["S", "4f", "1/3", "2/3", 0.1214], ["S", "12k", 0.1666, 0.3332, 0.6224]], "relaxed_in": "r²SCAN", "starting_structure": "a calculated one from the Materials Project"}, "ground_state": {"method": "r²SCAN", "program": "our DFT code", "energy_above_hull_meV_per_atom": 0, "magnetic_order": "ferromagnetic"}, "notes_on_the_results": {"notes": ["The remaining notes are on the crystal's structure and ground state.", "DFT often gives a metal weak moments that the real one lacks, so this one's may not be real."]}, "run_times": {"this_property": ["Our DFT code, r²SCAN single point with Bader charges (52 atoms, 128 k-points, spin-polarised): 3.7 min on 16 vCPUs (AMD EPYC)."]}}